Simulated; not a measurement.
{"formula": "CuIn3P2S2", "space_group": "P-4m2", "property": "band gap under pressure", "method": {"name": "r²SCAN, from cells of slightly less and more volume with the shape and atoms relaxed, at 0 K", "program": "dft", "known_error": "In our tests of r²SCAN on nine mostly stiff crystals without moments, the gap's dE/d ln V was on average 1.0 eV from the measured one and its dE/dP 7 meV per GPa, though a soft crystal's error per GPa can be many times that."}, "notes": ["The remaining notes are on the crystal's structure and ground state.", "r²SCAN puts Cu's and Ag's filled d levels too high, so such a compound's gap is typically 0.6 to 1.1 eV too narrow, and can close."], "values": {"gap_slope_with_pressure_meV_per_GPa": 55.9, "gap_slope_with_log_volume_eV": -3.92, "least_direct_gap_slope_with_log_volume_eV": -3.92, "hydrostatic_bulk_modulus_GPa": 70.1}, "structure": {"cell": {"a": 4.082, "c": 11.261}, "sites": [["Cu", "1a", 0, 0, 0], ["In", "1d", 0, 0, 0.5], ["In", "2f", 0.5, 0.5, 0.2325], ["P", "2g", 0, 0.5, 0.3658], ["S", "2g", 0, 0.5, 0.8981]], "relaxed_in": "r²SCAN", "starting_structure": "a calculated one, made by putting other elements into a structure from the Materials Project or the Crystallography Open Database and relaxing it with the learned potential PET-OMat"}, "ground_state": {"method": "r²SCAN", "program": "dft", "energy_above_hull_meV_per_atom": 15, "band_gap_eV": 0.29, "magnetic_order": "none"}, "notes_on_the_results": {"notes": ["With 1% less and more volume (steps of 0.01 in ln V), and the shape and atoms relaxed, the pressure changes by +0.72 and −0.68 GPa, which is a bulk modulus of 70.1 GPa. Each 1% of volume changes a by 0.31% and c by 0.38%.", "The r²SCAN gap changes by +39 meV when squeezed and by −39 meV when stretched, so dE/d ln V is −3.92 eV and dE/dP is 55.9 meV per GPa.", "The gap stays direct, so the least direct gap has nearly the same slope."]}, "run_times": {"this_property": ["r²SCAN relaxation in a fixed cell, 5 runs (8 atoms, 196 k-points): from 13 s (1 step) to 36 s (5 steps) on 4 vCPUs (AMD EPYC), summing to 1.8 min.", "r²SCAN single point with band energies, 3 runs (8 atoms, 128 k-points, bands at 85 k-points): 25 to 26 s each on 4 vCPUs (AMD EPYC), summing to 76 s.", "Together these used 12 vCPU-minutes."]}}